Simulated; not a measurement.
{"formula": "PtVSe5", "space_group": "Cmcm", "property": "one free layer's structure and bands, and the energy to peel it off the crystal", "method": {"name": "r²SCAN+rVV10", "program": "dft", "known_error": "In our tests its exfoliation energies lay within the wide scatter of measurements for three crystals and 35% under the one measurement for a fourth, and of gapless layers only graphene has been compared, whose work function it put 0.3 eV too low."}, "notes": ["The layer's values leave out spin–orbit coupling.", "The shortest contact between the crystal's layers is Se–Se.", "The layer was relaxed with about 14 Å of vacuum between its images, keeping its symmetry, and wasn't tested for distortions or unstable vibrations. Its cell is converged to about 0.3% by its stress, with any steps made between relaxations in fixed cells.", "The space group and the ground state are the bulk crystal's, as are the sizes of the errors in the later notes, though their warnings about the method hold for the layer too."], "structure": {"free_layer": {"layer_group_in_its_standard_setting": "pmma", "cell": {"a": 3.41, "b": 14.127, "gamma": 90.0}, "columns": ["element", "x", "y", "height_Å"], "atoms": [["Pt", 0.0, 0.0, 0.0], ["Pt", 0.0, 0.5, 0.0], ["V", 0.5, 0.25, -0.035], ["V", 0.5, 0.75, 0.035], ["Se", 0.0, 0.25, -1.9], ["Se", 0.5, 0.0873, -1.355], ["Se", 0.5, 0.4127, -1.355], ["Se", 0.0, 0.6508, -1.288], ["Se", 0.0, 0.8492, -1.288], ["Se", 0.0, 0.1508, 1.288], ["Se", 0.0, 0.3492, 1.288], ["Se", 0.5, 0.5873, 1.355], ["Se", 0.5, 0.9127, 1.355], ["Se", 0.0, 0.75, 1.9]], "relaxed_in": "r²SCAN+rVV10"}, "bulk_crystal": {"cell": {"a": 3.41, "b": 12.367, "c": 14.184}, "sites": [["Pt", "4a", 0, 0, 0], ["V", "4c", 0, 0.4922, 0.25], ["Se", "4c", 0, 0.8426, 0.25], ["Se", "8f", 0, 0.0999, 0.1521], ["Se", "8f", 0, 0.3885, 0.085]], "relaxed_in": "r²SCAN+rVV10", "starting_structure": "a guess, made by putting other elements into a structure that a learned potential had relaxed, and scaling its cell"}}, "values": {"exfoliation_energy_meV_per_Å2": 21.8, "exfoliation_energy_meV_per_atom": 75, "layer_band_gap_eV": 0.0, "layer_states_at_fermi_level_per_eV_per_atom": 0.19, "layer_work_function_eV": 5.35, "layer_magnetic_order": "none", "layer_thickness_between_outermost_nuclei_Å": 3.8, "layer_strain_when_freed_percent": {"least": -0.4, "greatest": 0.0}, "layer_spacing_in_the_crystal_Å": 6.18, "shortest_contact_between_layers_Å": 3.69}, "ground_state": {"method": "r²SCAN+rVV10", "program": "dft", "energy_above_hull_meV_per_atom": 96, "magnetic_order": "none"}, "run_times": {"this_property": ["r²SCAN+rVV10 single point, 10 runs (14 atoms): from 12 s (64 k-points, cell with vacuum) to 1.7 min (704 k-points) on 16 vCPUs, summing to 8.1 min.", "r²SCAN+rVV10 relaxation in a fixed cell, 4 runs (14 atoms, 64 k-points, cell with vacuum): from 37 s (5 steps) to 60 s (6 steps) on 16 vCPUs (Intel Xeon), summing to 3.0 min.", "r²SCAN+rVV10 single point with band energies (14 atoms, 64 k-points, bands at 84 k-points, cell with vacuum): 47 s on 16 vCPUs (Intel Xeon).", "Together these used 3.2 vCPU-hours."]}}